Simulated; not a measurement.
{"material": "amorphous SiO₂/largely crystalline HfO₂ with an oxide layer of 50% La and 50% Zr", "family": "dipole layers between amorphous silica and largely crystalline hafnia", "design": {"dopant": "Zr", "codopant": "La", "share": 50}, "added_cations_1e14_per_cm2": {"La": 3.63, "Zr": 3.63}, "method": "Learned potentials made this structure. NEP89 quenched the two films, and PET-MAD relaxed them, and then, with every mass set to 25 u, melted the middle of the stack at 5000 K, held it at 3200 K for 4.5 ps, cooled it to 1400 K in 9 ps and then to 100 K, and relaxed it. r²SCAN at 500 eV (PAW, Γ point, dipole correction) then relaxed it for up to 12 steps, towards 0.12 eV/Å. Atoms tagged 0 stayed where the potentials put them, and those tagged 2 moved as one body. The undoped stacks' and crystalline oxides' values were calculated beforehand in the DFT code, with the same PAW files. A threshold shift is the vacuum step of a blank, which is the same stack with a layer of HfO₂, less this stack's.", "check_against_measurements": "This method missed its check: for six elements, differences between mean shifts were 0.32 V off, where 0.25 was allowed and predicting no change gives 0.44. That supports a large change's direction, and not its size. The other quantities are unchecked. No measured shift was compared for Zr.", "limits": "There is no silicon channel, gate metal or fixed charge, and the layer was put at the interface by hand. The potentials have no explicit long-range electrostatics. PET-MAD's energies favour large dipoles more than r²SCAN's do, so it probably exaggerates differences between layers. The slab's free faces can set its gap. The melt's height is fixed by an assumed volume for each oxide, which the added thickness mostly repeats.", "note": "This is one small glass. Its step scatters from glass to glass by 0.6 to 1.2 V, depending on the layer, so only the mean of many is a prediction. A state's shares are as the DFT code divides it among the atoms, and another division would give other shares.", "zero_of_the_shifts": "The blank only adds HfO₂ to HfO₂, which should shift nothing, yet its vacuum step lies 0.26 ± 0.05 V from that of the stack with no layer, for an unknown cause. So the zero of these shifts is unsure by about that much, and those from the blank were mostly more negative than the measured ones.", "threshold_shift_of_all_cells_V": {"mean": -0.437, "standard_error": 0.067, "cells": 128, "mean_from_the_stack_with_no_layer": -0.173}, "r2SCAN": {"vacuum_step_hafnia_less_silica_eV": -0.98, "slab_gap_eV": 4.447, "highest_filled_state_shares": {"O": 0.95, "Si": 0.0, "Hf": 0.05, "La": 0.0, "Zr": 0.0}, "lowest_empty_state_shares": {"O": 0.31, "Si": 0.0, "Hf": 0.13, "La": 0.24, "Zr": 0.31}, "threshold_shift_V": -0.664, "largest_force_left_eV_per_angstrom": 0.113, "dopants": {"La": {"effective_coordination_number": 4.31, "oxygen_bond_angstrom": 2.385, "share_of_its_oxygens_on_Si": 0.58, "share_of_its_oxygens_on_Hf": 0.32}, "Zr": {"effective_coordination_number": 4.94, "oxygen_bond_angstrom": 2.076, "share_of_its_oxygens_on_Si": 0.35, "share_of_its_oxygens_on_Hf": 0.65}}, "Si_O_Si_bridges": 41, "oxygens_on_one_Si": 14, "O_O_bonds": 0}, "structure_from_the_learned_potentials": {"cell_angstrom": [10.5, 10.5, 29.0], "elements": "O O O O O O Si Si Si O O O Si O Si Si Si Si O O O O O Si O O O Si O O Si O O O Si O O O Si O O Si O O O O O Si Si O Si O O O O O Si O O Si O Si O Si Si Si O O Si O O O O Hf Hf O Hf Hf O O Hf O O O Hf O O O O O O O Hf O Hf O O O O O Hf Hf O O O Hf Hf Hf O Hf O Hf O O O Hf O Hf O O O O O Hf O O O O O Hf O O Hf O Hf O O O Hf O O Hf Hf O O La Zr La O La O Zr La Zr O Zr O O O O O O O O O O", "tags": "1100110000001101000110000111010110110110110000010000101110000101010101111222211212222121212221212122212221121111211212122121111222121111111122121111111111111111111111", "positions_angstrom": [[0.575, 5.268, 11.748], [2.985, 5.744, 10.492], [2.245, 6.961, 5.79], [9.739, 0.756, 5.003], [0.838, 1.18, 10.889], [6.914, 9.822, 10.081], [4.377, 3.445, 6.571], [8.325, 4.834, 6.352], [2.793, 5.748, 6.718], [3.972, 4.904, 5.939], [1.731, 2.239, 8.641], [9.006, 8.667, 5.331], [8.117, 9.857, 15.665], [8.616, 7.941, 12.284], [6.05, 4.673, 8.579], [9.576, 8.771, 13.264], [5.438, 9.182, 6.408], [8.047, 7.608, 6.128], [8.058, 1.578, 6.774], [2.225, 3.352, 11.055], [4.172, 8.004, 10.235], [2.16, 9.079, 7.54], [0.265, 2.458, 6.58], [9.608, 6.411, 8.362], [4.755, 3.789, 8.132], [6.785, 3.997, 9.858], [5.102, 9.267, 12.262], [0.982, 10.091, 11.106], [3.973, 8.956, 5.732], [8.475, 4.414, 11.753], [6.451, 1.424, 6.652], [6.549, 2.569, 12.22], [10.45, 7.947, 14.354], [10.213, 9.863, 7.21], [9.776, 4.769, 10.887], [10.321, 3.494, 10.021], [1.187, 9.284, 5.133], [5.509, 6.089, 9.262], [2.193, 4.885, 11.617], [9.506, 5.06, 7.464], [9.325, 6.021, 9.9], [4.016, 9.424, 11.073], [5.422, 9.258, 8.051], [1.712, 4.614, 7.19], [3.032, 2.526, 6.458], [6.487, 8.022, 6.001], [5.645, 2.652, 5.94], [3.941, 6.576, 9.51], [9.346, 2.083, 5.914], [3.34, 6.514, 8.031], [2.411, 8.58, 6.005], [6.914, 4.845, 7.198], [6.509, 9.726, 15.597], [8.411, 7.38, 7.737], [0.581, 9.396, 9.696], [0.042, 9.685, 12.325], [1.16, 2.552, 10.133], [0.404, 7.352, 8.134], [8.251, 6.157, 5.415], [1.647, 2.975, 7.212], [6.047, 0.08, 5.848], [7.838, 5.461, 15.66], [5.942, 1.275, 8.185], [6.875, 3.982, 11.536], [10.173, 9.781, 5.589], [5.772, 10.436, 9.132], [8.738, 3.546, 5.43], [4.434, 0.141, 10.07], [0.667, 8.96, 8.154], [6.146, 2.252, 15.41], [2.491, 9.658, 11.516], [0.051, 1.603, 18.113], [9.082, 1.706, 20.09], [2.087, 4.511, 22.464], [9.084, 4.505, 22.47], [0.335, 0.37, 22.173], [0.34, 7.094, 23.566], [7.316, 8.033, 19.901], [3.969, 9.672, 18.244], [7.338, 5.62, 22.186], [9.023, 0.239, 18.642], [7.338, 0.371, 22.18], [5.59, 5.951, 23.997], [0.32, 3.091, 21.982], [3.836, 1.842, 23.566], [0.313, 6.97, 18.253], [2.085, 0.702, 23.983], [5.544, 1.758, 20.218], [5.584, 3.139, 23.95], [2.094, 9.454, 20.335], [2.095, 8.394, 23.929], [3.854, 8.344, 21.977], [0.332, 1.843, 23.565], [1.864, 9.291, 16.383], [3.845, 7.097, 23.565], [0.411, 4.368, 18.333], [9.091, 8.392, 23.943], [9.138, 7.019, 20.104], [2.091, 5.955, 23.989], [2.079, 3.141, 23.932], [5.591, 9.756, 22.461], [0.394, 8.254, 19.903], [9.087, 0.696, 23.99], [3.84, 0.371, 22.171], [5.595, 8.393, 23.94], [7.398, 2.908, 19.896], [5.621, 0.294, 18.836], [5.59, 4.506, 22.473], [9.032, 8.868, 16.529], [3.843, 2.946, 19.761], [2.181, 1.751, 19.501], [5.491, 5.65, 18.454], [5.582, 0.696, 23.988], [9.108, 4.266, 20.314], [3.916, 6.928, 18.028], [7.334, 1.843, 23.572], [2.112, 4.205, 20.288], [9.086, 9.756, 22.463], [8.598, 0.817, 16.285], [9.093, 5.949, 23.994], [3.844, 3.092, 21.984], [0.27, 9.604, 18.341], [3.842, 5.618, 22.181], [4.127, 2.121, 15.956], [7.248, 1.521, 18.323], [3.749, 4.359, 18.262], [8.57, 9.853, 14.065], [9.078, 3.14, 23.948], [7.332, 3.089, 21.987], [2.089, 9.76, 22.457], [9.109, 9.519, 20.315], [0.337, 5.617, 22.18], [3.781, 8.245, 19.797], [2.133, 1.909, 16.328], [0.362, 2.906, 19.769], [7.846, 3.942, 18.161], [5.678, 4.3, 20.074], [5.516, 9.5, 20.384], [2.099, 5.636, 18.455], [5.468, 7.023, 20.025], [0.334, 8.342, 21.98], [7.343, 7.096, 23.572], [9.158, 5.624, 18.598], [7.344, 8.341, 21.982], [4.42, 6.979, 14.562], [1.656, 4.435, 15.012], [5.272, 5.359, 14.223], [4.158, 8.789, 15.876], [8.547, 3.983, 15.34], [6.133, 0.656, 13.44], [9.039, 6.141, 16.523], [0.331, 7.948, 16.354], [6.835, 7.737, 11.098], [7.697, 2.631, 16.509], [4.412, 1.753, 17.913], [1.779, 0.549, 17.801], [7.308, 6.557, 18.47], [2.777, 5.031, 13.088], [7.247, 9.521, 18.512], [7.22, 6.106, 14.329], [4.199, 0.521, 14.797], [5.928, 5.177, 12.169], [6.31, 5.142, 16.391], [2.139, 6.96, 19.96], [1.723, 6.12, 16.355], [3.898, 3.948, 15.154]]}, "structure_after_r2SCAN": {"cell_angstrom": [10.5, 10.5, 29.0], "elements": "O O O O O O Si Si Si O O O Si O Si Si Si Si O O O O O Si O O O Si O O Si O O O Si O O O Si O O Si O O O O O Si Si O Si O O O O O Si O O Si O Si O Si Si Si O O Si O O O O Hf Hf O Hf Hf O O Hf O O O Hf O O O O O O O Hf O Hf O O O O O Hf Hf O O O Hf Hf Hf O Hf O Hf O O O Hf O Hf O O O O O Hf O O O O O Hf O O Hf O Hf O O O Hf O O Hf Hf O O La Zr La O La O Zr La Zr O Zr O O O O O O O O O O", "tags": "1100110000001101000110000111010110110110110000010000101110000101010101111222211212222121212221212122212221121111211212122121111222121111111122121111111111111111111111", "positions_angstrom": [[0.605, 5.279, 11.761], [2.953, 5.888, 10.482], [2.245, 6.961, 5.79], [9.739, 0.756, 5.003], [1.053, 1.252, 10.921], [6.845, 9.844, 10.174], [4.377, 3.445, 6.571], [8.325, 4.834, 6.352], [2.793, 5.748, 6.718], [3.972, 4.904, 5.939], [1.731, 2.239, 8.641], [9.006, 8.667, 5.331], [8.177, 9.965, 15.381], [8.843, 7.943, 11.897], [6.05, 4.673, 8.579], [9.613, 8.815, 12.98], [5.438, 9.182, 6.408], [8.047, 7.608, 6.128], [8.058, 1.578, 6.774], [2.327, 3.464, 10.964], [4.239, 8.042, 10.181], [2.16, 9.079, 7.54], [0.265, 2.458, 6.58], [9.608, 6.411, 8.362], [4.755, 3.789, 8.132], [6.918, 4.007, 9.751], [5.055, 9.249, 12.281], [1.045, 10.161, 11.055], [3.973, 8.956, 5.732], [8.525, 4.415, 11.735], [6.451, 1.424, 6.652], [6.58, 2.596, 11.99], [10.557, 8.029, 14.018], [10.213, 9.863, 7.21], [9.829, 4.78, 10.88], [10.37, 3.491, 10.04], [1.187, 9.284, 5.133], [5.51, 6.067, 9.28], [2.226, 4.964, 11.581], [9.506, 5.06, 7.464], [9.372, 5.998, 9.886], [4.015, 9.417, 11.054], [5.422, 9.258, 8.051], [1.712, 4.614, 7.19], [3.032, 2.526, 6.458], [6.487, 8.022, 6.001], [5.645, 2.652, 5.94], [3.967, 6.616, 9.489], [9.346, 2.083, 5.914], [3.34, 6.514, 8.031], [2.411, 8.58, 6.005], [6.914, 4.845, 7.198], [6.564, 9.934, 15.431], [8.411, 7.38, 7.737], [0.597, 9.476, 9.664], [0.011, 9.915, 12.226], [1.245, 2.611, 10.13], [0.404, 7.352, 8.134], [8.251, 6.157, 5.415], [1.647, 2.975, 7.212], [6.047, 0.08, 5.848], [8.047, 5.704, 15.155], [5.942, 1.275, 8.185], [6.959, 4.012, 11.398], [10.173, 9.781, 5.589], [5.761, 10.432, 9.145], [8.738, 3.546, 5.43], [4.404, 0.161, 10.072], [0.667, 8.96, 8.154], [6.337, 2.459, 14.985], [2.485, 9.569, 11.509], [0.299, 1.845, 17.702], [9.307, 2.053, 19.645], [2.314, 4.897, 21.957], [9.311, 4.891, 21.963], [0.562, 0.756, 21.665], [0.567, 7.48, 23.058], [7.53, 8.342, 19.418], [4.13, 10.089, 17.745], [7.565, 6.006, 21.678], [9.251, 0.571, 18.213], [7.565, 0.757, 21.672], [5.816, 6.337, 23.489], [0.546, 3.477, 21.474], [4.063, 2.228, 23.058], [0.511, 7.204, 17.854], [2.312, 1.088, 23.475], [5.805, 2.081, 19.756], [5.811, 3.525, 23.443], [2.284, 9.866, 19.749], [2.322, 8.78, 23.421], [4.081, 8.73, 21.47], [0.558, 2.229, 23.057], [2.039, 9.498, 15.962], [4.072, 7.483, 23.058], [0.666, 4.619, 17.781], [9.318, 8.778, 23.435], [9.328, 7.346, 19.635], [2.318, 6.341, 23.481], [2.306, 3.527, 23.424], [5.817, 10.142, 21.954], [0.579, 8.55, 19.432], [9.314, 1.082, 23.483], [4.066, 0.757, 21.663], [5.822, 8.779, 23.433], [7.634, 3.236, 19.402], [5.856, 0.632, 18.342], [5.817, 4.892, 21.966], [9.142, 8.983, 16.174], [4.1, 3.281, 19.28], [2.439, 2.112, 19.051], [5.688, 5.999, 17.984], [5.808, 1.082, 23.481], [9.338, 4.618, 19.81], [4.121, 7.306, 17.555], [7.561, 2.229, 23.065], [2.312, 4.581, 19.794], [9.313, 10.142, 21.956], [8.766, 0.968, 15.813], [9.32, 6.335, 23.487], [4.071, 3.478, 21.477], [0.421, 9.829, 17.832], [4.069, 6.004, 21.673], [4.323, 2.283, 15.548], [7.502, 1.821, 17.855], [3.976, 4.734, 17.834], [8.454, 9.765, 13.742], [9.304, 3.526, 23.441], [7.559, 3.475, 21.48], [2.315, 10.146, 21.95], [9.354, 9.862, 19.85], [0.563, 6.003, 21.672], [3.996, 8.618, 19.293], [2.368, 2.032, 16.01], [0.616, 3.213, 19.272], [8.128, 4.199, 17.638], [5.933, 4.649, 19.575], [5.702, 9.85, 19.877], [2.322, 5.971, 18.045], [5.675, 7.367, 19.539], [0.561, 8.728, 21.472], [7.569, 7.482, 23.065], [9.354, 5.903, 18.123], [7.571, 8.727, 21.475], [4.585, 7.111, 14.142], [1.658, 4.504, 14.922], [5.356, 5.447, 14.001], [4.245, 8.992, 15.35], [8.713, 4.209, 14.819], [6.292, 0.69, 13.064], [9.266, 6.322, 16.038], [0.502, 8.169, 15.962], [6.801, 7.656, 11.318], [7.921, 2.839, 16.013], [4.73, 2.174, 17.496], [2.022, 0.672, 17.489], [7.526, 6.86, 17.983], [2.861, 5.091, 13.018], [7.484, 9.844, 18.078], [7.369, 6.389, 13.868], [4.35, 0.712, 14.337], [5.973, 5.188, 11.977], [6.524, 5.387, 15.934], [2.365, 7.343, 19.519], [1.912, 6.394, 15.971], [4.04, 4.129, 14.975]]}, "run_times": ["melt and quench of 2 cells with the learned potential PET-MAD, 64 runs (166 atoms): 2,901 to 5,282 s each on 4 vCPUs (AMD EPYC, Intel Xeon).", "r²SCAN relaxation, 128 runs (166 atoms): 140 to 1,942 s each on 16 vCPUs (AMD EPYC, Intel Xeon).", "HSE06 single point, 4 runs (166 atoms): 425 to 568 s each on 16 vCPUs (AMD EPYC)."]}